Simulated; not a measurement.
{"formula": "Li2SrNb2O7", "space_group": "I4/mmm", "property": "dielectric response", "method": {"name": "r²SCAN perturbation theory, at 0 K", "program": "dft"}, "notes": ["The indices and the reflectance, at normal incidence, hold well below the gap and above the vibrations, and the polarisability is by Clausius and Mossotti's relation. A single permittivity is a mean over directions, and the single index and the reflectance follow from the mean electronic permittivity. The principal indices are listed lowest first, and the birefringence is their spread.", "Tensors have x along a and y in the plane of a and b, and a Born tensor is that of the atom at its site's listed position, with a row for each direction of the field. An element's sites are numbered in the structure's order.", "The listed frequencies are harmonic, at Γ and transverse, with each degenerate set given once, and a negative one is imaginary. Stability away from Γ wasn't calculated.", "The remaining notes are on the crystal's structure and ground state.", "A measured crystal that otherwise matches it is reported with a distortion to a lower symmetry, which the calculated one lacks.", "The gap in r²SCAN is typically 20 to 30% too narrow, by our tests."], "caution": "Some of these results are doubtful; see the notes after them.", "values": {"static_permittivity": null, "electronic_permittivity": 4.73, "ionic_permittivity": null, "refractive_index": 2.17, "principal_refractive_indices": [2.093, 2.215, 2.215], "birefringence": 0.122, "reflectance_below_the_gap": 0.137, "electronic_polarisability_Å3_per_formula_unit": 18.7, "static_permittivity_tensor": null, "electronic_permittivity_tensor": [[4.91, 0, 0], [0, 4.91, 0], [0, 0, 4.38]], "born_charges_e": [{"site": "Li", "mean": 1.14, "tensor": [[1.02, 0, 0], [0, 1.02, 0], [0, 0, 1.38]]}, {"site": "Sr", "mean": 2.39, "tensor": [[2.52, 0, 0], [0, 2.52, 0], [0, 0, 2.13]]}, {"site": "Nb", "mean": 7.81, "tensor": [[8.38, 0, 0], [0, 8.38, 0], [0, 0, 6.66]]}, {"site": "O1", "mean": -2.93, "tensor": [[-2.08, 0, 0], [0, -2.08, 0], [0, 0, -4.62]]}, {"site": "O2", "mean": -2.33, "tensor": [[-1.54, 0, 0], [0, -1.54, 0], [0, 0, -3.9]]}, {"site": "O3", "mean": -3.17, "tensor": [[-6.38, 0, 0], [0, -1.7, 0], [0, 0, -1.45]]}], "infrared_active_frequencies_cm-1": [-79, 121, 155, 164, 196, 270, 351, 435, 540, 553, 771], "permittivity_that_each_adds": null, "other_optical_frequencies_cm-1": [22, 153, 168, 170, 247, 304, 343, 404, 439, 538, 793], "highest_polar_longitudinal_frequency_cm-1": 837}, "structure": {"cell": {"a": 3.959, "c": 18.013}, "sites": [["Li", "4d", 0, 0.5, 0.25], ["Sr", "2a", 0, 0, 0], ["Nb", "4e", 0, 0, 0.3837], ["O", "2b", 0, 0, 0.5], ["O", "4e", 0, 0, 0.2801], ["O", "8g", 0, 0.5, 0.1058]], "relaxed_in": "r²SCAN", "starting_structure": "a calculated one from the Materials Project"}, "ground_state": {"method": "r²SCAN", "program": "dft", "energy_above_hull_meV_per_atom": 11, "magnetic_order": "none"}, "notes_on_the_results": {"notes": ["The static permittivity is too unsure to count as a result. A vibration at Γ is imaginary, at 79i cm⁻¹, so in r²SCAN the crystal would distort, unless zero-point motion or heat holds it. The ions' response holds only at a minimum. Moving the atoms along the vibration at 79i cm⁻¹ would lower the space group to Imm2 or Fmm2, or further, depending on how its components are combined. From the electrons and the real vibrations alone, the static permittivity would be 13.1 in the plane of a and b and 40.6 along c, with a mean of 22.3. That leaves out a polar vibration that came out imaginary or at zero, so a real crystal's value may be far higher for a field along that vibration's dipole.", "The lowest optical vibration's kinetic energy is 62% O and 32% Nb, and the highest one's 84% O and 16% Nb.", "By site, the lowest vibration's kinetic energy is 35% O3, 32% Nb, 14% O2 and 13% O1.", "The structure's symmetry forbids piezoelectricity."], "on_the_method": {"known_error": "In our tests against measurements, in r²SCAN, electronic permittivities under 5, in transition metals' compounds, were typically 10% off (4 crystals)."}}, "run_times": {"this_property": ["r²SCAN DFPT Γ-point phonons, permittivity and Born charges with their ground state (12 atoms, 100 k-points, further k-points of its own for the field's response): 21 s on 16 vCPUs (AMD EPYC)."]}}